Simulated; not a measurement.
{"formula": "Y3CuSn3", "space_group": "C2/m", "property": "Bader charges", "method": {"name": "r²SCAN, with Bader's analysis of the density", "program": "our DFT code", "known_error": "In our tests on over 100 crystals, our DFT code's and VASP's mean charges of an element differed by 0.01 e in the median, and by about 0.3 e at most, in perchlorates, where our DFT code's match a calculation with all the electrons."}, "notes": ["Sites are numbered by element in the order of the structure's list, and are given only where an element's atoms differ by 0.05 e or more.", "A Bader charge is not an oxidation state: in a salt it's usually smaller, and in an alloy it also counts how the atoms share the space.", "Our own script averages the atoms' charges, and gives any maximum of the density on a bond between two like atoms of a non-metal or metalloid to those atoms.", "Electrons between the atoms, as in an electride, count as an atom's unless the density has a maximum there.", "The values leave out spin–orbit coupling."], "values": {"mean_charges_e": {"Y": 1.56, "Cu": -0.61, "Sn": -1.35}, "charges_of_unlike_sites_e": {"Y1": 1.59, "Y2": 1.52, "Y3": 1.55, "Sn1": -0.92, "Sn2": -1.6, "Sn3": -1.53}, "mean_basin_volumes_Å3": {"Y": 17.8, "Cu": 19.0, "Sn": 33.9}}, "structure": {"cell": {"a": 11.203, "b": 4.461, "c": 14.808, "beta": 109.61}, "sites": [["Y", "4i", 0.0305, 0, 0.3842], ["Y", "4i", 0.0964, 0, 0.9211], ["Y", "4i", 0.2393, 0, 0.2298], ["Cu", "4i", 0.2675, 0, 0.6091], ["Sn", "4i", 0.3536, 0, 0.4536], ["Sn", "4i", 0.3693, 0, 0.9235], ["Sn", "4i", 0.4743, 0, 0.7633]], "relaxed_in": "r²SCAN", "starting_structure": "a calculated one from the Alexandria database"}, "ground_state": {"method": "r²SCAN", "program": "our DFT code", "energy_above_hull_meV_per_atom": 41, "magnetic_order": "none"}, "run_times": {"this_property": ["Our DFT code, r²SCAN single point with Bader charges (14 atoms, 288 k-points): 24 s on 16 vCPUs (AMD EPYC)."]}}